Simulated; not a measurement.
{"formula": "BaYb2I6", "space_group": "P-31m", "property": "orbital make-up of the electronic states", "method": {"name": "r²SCAN+rVV10, with Löwdin's projections of the states", "program": "our DFT code", "known_error": "In our tests on 61 crystals, our DFT code and VASP agreed within 0.05 eV on a centre and 1 point on a share nine times in ten, but another choice of orbitals often changes a share by 10 to 60% of itself, and typically moves a centre by 0.1 eV, or by 0.3 for an early metal's d and 0.7 for a metal's p."}, "notes": ["Our DFT code projects the states on free atoms' orbitals, made orthogonal by Löwdin's method, and our own script averages over energy, so counts and shares are approximate.", "A shell's centre is the mean energy of the middle 80% of its filled states, over all its element's atoms, and its marks are the means around their 10% and 90% points. Its count includes its share of the bonds, so a formally empty shell has one too.", "Energies are from the valence-band top, and states are counted down to −12 eV, or −17 for Ba 5p, Yb 5d and I 5p. A shell may have gaps between its marks, so its centre is a mean and needn't be a level. Weight in a distant band can pull a mark far out, and the centre too.", "The shares of the highest filled and the lowest empty state are means over any states that are degenerate with them. Those within 0.3 eV can differ, since a flatter band nearby can outweigh that state.", "The rest of the states lies in shells that aren't named, such as most elements' outer s, or in no orbital, as between the atoms. Most metals' empty p shells aren't projected on, so their neighbours' counts and shares take in part of that weight.", "The empty d shell of Ba is projected on for the shares, and not for the counts.", "The d shells of Ba and Yb are wide enough to take in part of the neighbours' states, so their weight in the filled states can be too high.", "These states are calculated without spin–orbit coupling, which would split Ba 5p, I 5p and Yb 4f.", "The remaining notes are on the crystal's structure and ground state.", "r²SCAN binds trivalent Yb too weakly, by about 0.6 eV for each Yb atom beyond its usual error, and divalent YbCl₂ by 0.4, in our tests against measurement.", "r²SCAN puts ytterbium's filled 4f states too high, so the real gap may be much wider than r²SCAN's.", "With spin–orbit coupling a gap in r²SCAN+rVV10 is usually too narrow, so it needn't be nearer the real one than the gap without."], "values": {"filled_shells": {"Ba 5p": {"electrons_per_atom": 6.0, "centre_eV": -15.45, "lower_mark_eV": -15.6, "upper_mark_eV": -14.3}, "Yb 5d": {"electrons_per_atom": 1.5, "centre_eV": null, "lower_mark_eV": null, "upper_mark_eV": -3.9}, "Yb 4f": {"electrons_per_atom": 14.0, "centre_eV": -0.06, "lower_mark_eV": -0.1, "upper_mark_eV": 0.0}, "I 5p": {"electrons_per_atom": 5.4, "centre_eV": -4.35, "lower_mark_eV": -5.4, "upper_mark_eV": -3.5}}, "shares_within_0.3_eV_of_the_valence_band_top_percent": {"Yb 4f": 99}, "shares_within_0.3_eV_of_the_conduction_band_bottom_percent": {"Ba 5d": 53, "Yb 5d": 30, "I 5p": 2, "the rest": 15}, "shares_of_the_highest_filled_state_percent": {"Yb 4f": 98, "I 5p": 2}, "shares_of_the_lowest_empty_state_percent": {"Ba 5d": 51, "Yb 5d": 31, "I 5p": 1, "the rest": 17}}, "structure": {"cell": {"a": 7.911, "c": 7.372}, "sites": [["Ba", "1a", 0, 0, 0], ["Yb", "2d", "1/3", "2/3", 0.5], ["I", "6k", 0.361, 0, 0.2573]], "relaxed_in": "r²SCAN+rVV10", "starting_structure": "a calculated one from the Alexandria database"}, "ground_state": {"method": "r²SCAN+rVV10", "program": "our DFT code", "energy_above_hull_meV_per_atom": 58, "magnetic_order": "none"}, "notes_on_the_results": {"notes": ["Part of Yb 5d lies far down, among the s bands, which pull its lower mark down to −14.5 eV, and can pull its centre too, which comes out at −6.83 eV, so neither is given as a value.", "The highest energy at which Ba 5p holds most of the states is −15.50 eV, and the next band begins 0.65 eV above that."]}, "run_times": {"this_property": ["Our DFT code, r²SCAN+rVV10 single point with density of states, 2 runs (9 atoms, 4×4×4 k-mesh, 8×8×8 k-mesh for the density of states): 16 to 30 s each on 16 vCPUs.", "Of these, the runs added for the analysis of the shells (methods run: r²SCAN+rVV10) used 8.0 vCPU-minutes.", "Of these, the runs added for the analysis of the band edges (methods run: r²SCAN+rVV10) used 4.3 vCPU-minutes.", "A calculation may also rest on runs that weren't added for it."]}}